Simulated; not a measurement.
{"step": "Al(N(CH3)2)(Cp)* → Al(N(CH3)2)* + (Cp)*", "abbreviations": {"Cp": "cyclopentadienyl, C5H5"}, "face": "NiAl(100)", "about": "Part of a network of reactions for the thermal atomic layer deposition of NiAl on itself. The slab was cut from the crystal at rev-vdW-DF2's lattice (a = 2.881 Å), and is 8.6 Å thick, with its lowest 57% of atoms held and Al outermost. In rev-vdW-DF2 its surface energy is 26% above that of the lowest face that was tried, (110), at chemical potentials midway between those of the film's equilibria with its two neighbouring solids. In rev-vdW-DF2's tests of this slab with Cl, CO and an adatom, a finer k-mesh than the energies' moved an energy of adsorption by up to 0.02 eV (1.4%), a wider cell (where the site was the same) by 0.007 eV (0.4%), and more held layers by 0.03 eV (1.9%), where the percentages are of those energies' mean size.", "method": "Plane-wave PAW DFT in our DFT code. rev-vdW-DF2 made the structures and vibrations, from starts that learned potentials proposed, and r²SCAN+rVV10, optB88-vdW and RPBE are single points on those structures. optB88-vdW is close kin to rev-vdW-DF2, so their agreement shows little, and RPBE has no dispersion, so it binds large fragments too weakly. A star marks what is adsorbed. Each fragment is alone in its cell on a clean face, where a film that grows is crowded and rough. Energies are electronic, with no zero-point energy unless they say so. The slab is Al48Ni36, with its lowest 48 atoms held, in a cell of 1.00 nm² by 25 Å, with a dipole correction. Its k-mesh is 2×2 shifted for structures and 3×3 shifted for energies, which are extrapolated from a Gaussian smearing of 0.2 eV. Each energy had a search for lower electronic states. rev-vdW-DF2's also tested for a magnet, and the other methods have spin only where it found one. Wavenumbers are with the slab held still, so by the reduced mass the stretch of a bond to one of its atoms is too low, by up to about half where that atom is much the lighter. Reactants and products are each at their lowest found, and apart, from runs that aren't among those timed here. Atoms count as bonded within 1.22 times the sum of their covalent radii plus 0.1 Å, and hollows of different stacking aren't told apart.", "search": "The learned potential PET-MAD began 32 scans, and refined the lowest, which it also tried at 24 other places. Another learned potential climbed from 32 copies of the lowest tops. DFT tried 3 of the lowest paths, and a lower one may exist. Moves between sites and conformers are taken to be faster than the step. One calculator jumped between all these structures, which is the likely cause of any warning on its trajectory's energy.", "known_errors": ["Against 15 barriers of small molecules on Ru, Rh, Ir and NiAl, derived from measurements (three are those of functionals that match molecular beams, one of them RPBE), the mean absolute error was 0.41 eV (46% of the mean size) in rev-vdW-DF2, 0.50 (55%) in r²SCAN+rVV10, 0.35 (39%) in optB88-vdW and 0.16 (18%) in RPBE. On average rev-vdW-DF2 put the 7 from the gas 0.56 eV (77%) too low, the 5 splittings on the surface 0.29 eV (31%) too low and the 3 recombinations 0.28 eV (22%) too high. In rev-vdW-DF2, 29 differences between them of over 0.2 eV (0.87 on average) were 58% off, and 86% had the right sign. So rev-vdW-DF2 missed our pass mark (0.2 eV and 25%, with differences under 50% off and 85% right in sign). RPBE met it. Trends between faces are barely tested. No measured case had a halogen, a precursor or a large ligand, or was on Mo or a silicide.", "In all 26 whole reactions that were checked against tabulated enthalpies (of metal halides, carbonyls and RuO₄), all four methods put the way from the gaseous precursor to the film too far uphill, by a mean 1.6 to 1.9 eV a molecule (47% to 57% of the mean size). Their spread doesn't show this error, and how it's shared among the steps is unknown.", "A random 162 steps were searched again on PET-MAD alone, about three times as hard and from another seed. In rev-vdW-DF2 its top was over 0.1 eV lower (about 14% of a typical barrier) in 24, and that much higher in 11. Only 10 of the lower ones were converged saddles that lead to the products, and those were at most 0.5 eV lower.", "As a test of the program alone, VASP made r²SCAN+rVV10 single points on the same structures for 1099 steps of smaller fragments without spin. Its barriers differed from our DFT code's by a mean 0.004 eV (0.6% of their mean size), and by at most 0.03."], "outcome": "The top is a saddle that was converged on DFT's forces, with a negative curvature along its mode. DFT relaxations from its two sides gave the structures before and after it. Those could stop at 0.05 eV/Å, so either may be a shelf and no true minimum. The saddle's mode hardly changes the reacting Al–C distance, so it's mainly another motion, such as a turn, a slide or an approach to the slab.", "top_above_the_reactants_eV": {"rev-vdW-DF2": 1.05, "r²SCAN+rVV10": 1.14, "optB88-vdW": 1.08, "RPBE": 0.83, "range": "0.31 eV, 30% of their mean size (0.09 eV without RPBE)"}, "reaction_energy_eV": {"rev-vdW-DF2": -0.37, "r²SCAN+rVV10": -0.43, "optB88-vdW": -0.31, "RPBE": -0.61, "range": "0.30 eV, 70% of their mean size (0.12 eV without RPBE)", "signs": "agree"}, "rates": {"about": "By transition-state theory, at kT/h over the highest in free energy of the top and the two sides, with no tunnelling, diffusion or count of equivalent paths. Where two fragments meet, a constant is per site, and is to be multiplied by both coverages. The adsorbate's atoms vibrate harmonically on a rigid slab, with imaginary modes and those under 50 cm⁻¹ raised to that, which understates the entropy of what is loosely bound.", "°C": [200, 300, 400], "forward": {"rev-vdW-DF2_zero_point_change_to_the_top_eV": -0.02, "rev-vdW-DF2_prefactor_over_the_top_at_300_°C_per_s": "5.2e+13", "log10_rate_constant_per_s": {"rev-vdW-DF2": [2.7, 4.7, 6.1], "r²SCAN+rVV10": [1.7, 3.9, 5.4], "optB88-vdW": [2.3, 4.4, 5.8], "RPBE": [4.9, 6.6, 7.7], "range": [3.2, 2.7, 2.3], "range_without_RPBE": [1.0, 0.8, 0.7]}}, "backward": {"rev-vdW-DF2_zero_point_change_to_the_top_eV": -0.03, "rev-vdW-DF2_prefactor_over_the_top_at_300_°C_per_s": "8.3e+12", "log10_rate_constant_per_s": {"rev-vdW-DF2": [-1.9, 0.8, 2.6], "r²SCAN+rVV10": [-3.5, -0.6, 1.5], "optB88-vdW": [-1.6, 1.0, 2.8], "RPBE": [-2.1, 0.5, 2.4], "range": [1.9, 1.6, 1.3], "range_without_RPBE": [1.9, 1.6, 1.3]}}}, "in_rev-vdW-DF2": {"apart": {"Al(N(CH3)2)(Cp)*": "Al to 4 Al; N to 1 Al; C to 1 Al (×4)", "Al(N(CH3)2)*": "Al to 4 Al; N to 1 Al", "(Cp)*": "C to 1 Al (×5)"}, "along_the_path": {"before": {"eV_against_the_top_on_the_structures_mesh": -0.36, "parting_Al1–C15_Å": 2.05, "bonded": "Al to 4 Al and 1 Ni; N to 1 Al; C to 1 Al (×3)"}, "top": {"eV_against_the_top_on_the_structures_mesh": 0.0, "parting_Al1–C15_Å": 2.86, "bonded": "Al to 4 Al and 1 Ni; N to 1 Al; C to 1 Al (×2)"}, "after": {"eV_against_the_top_on_the_structures_mesh": -0.32, "parting_Al1–C15_Å": 3.32, "bonded": "Al to 4 Al; N to 1 Al; C to 1 Al (×2)"}}, "at_the_top": {"bonds_to_the_slab_Å": {"Al1–Al(s)": [2.52, 2.56, 2.76, 2.81], "Al1–Ni(s)": [2.95], "N6–Al(s)": [2.04], "C11–Al(s)": [2.03], "C19–Al(s)": [2.16]}, "own_bonds_Å": {"Al1–N6": 1.99, "C2–N6": 1.48, "N6–C7": 1.48, "C11–C13": 1.49, "C13–C15": 1.43, "C15–C17": 1.38, "C11–C19": 1.54, "C17–C19": 1.45}, "bader_charge_e": "not given, as its basins were doubtful", "work_function_eV": {"clean": 4.22, "with_it": 3.49}, "d_band_centre_of_the_bonded_atoms_when_clean_eV": -1.98, "largest_move_of_a_slab_atom_Å": 0.24, "wavenumbers_cm-1": "160i 102 104 126 130 137 162 187 193 207 229 248 265 280 293 346 421 497 531 552 657 725 750 783 804 852 862 884 895 944 1008 1017 1024 1067 1074 1090 1130 1151 1196 1200 1280 1348 1377 1403 1412 1428 1428 1433 1445 2876 2886 2891 2939 2943 2952 3000 3008 3026 3074 3095", "structure_Å": "Al1 0.00 0.00 1.62; C2 1.90 1.97 2.85; H3 1.49 1.88 3.87; H4 1.35 2.76 2.31; H5 2.96 2.28 2.94; N6 1.80 0.68 2.13; C7 2.58 -0.32 2.90; H8 3.65 -0.03 2.92; H9 2.50 -1.31 2.43; H10 2.22 -0.38 3.94; C11 -2.85 3.45 1.96; H12 -3.18 4.34 2.54; C13 -1.52 2.94 2.41; H14 -0.71 3.63 2.65; C15 -1.75 1.71 3.11; H16 -1.00 1.18 3.71; C17 -3.06 1.29 2.94; H18 -3.46 0.35 3.32; C19 -3.79 2.25 2.13; H20 -4.82 2.48 2.46; Ni(s) 0.23 0.27 -1.31; Al(s) -1.93 -0.08 -0.06; Al(s) 0.54 -1.90 0.05; Al(s) 2.21 0.76 0.14; Al(s) -0.42 2.31 0.08; Al(s) -2.73 3.98 0.00; Al(s) -4.25 1.57 0.13"}}, "doubts": ["Some of these results are doubtful; see the notes after them."], "notes_on_the_results": {"doubts": ["Al(N(CH3)2)(Cp)* has a ring that lies on the slab, and holds its Al by only one carbon, so it's well on the way to splitting."]}, "run_times": ["a search for a fragment's poses with the learned potential PET-MAD (104 atoms): 863 s on 16 vCPUs (Intel Xeon).", "a search for a step's saddles with the learned potential PET-MAD (104 atoms): 959 s on 16 vCPUs (AMD EPYC).", "rev-vdW-DF2 search for a saddle and its ends in our DFT code, with the learned potential PET-MAD choosing the steps, 2 runs (104 atoms): 944 to 2,593 s each on 16 vCPUs (Intel Xeon).", "rev-vdW-DF2 relaxation of a slab in our DFT code (84 atoms): 53 s on 16 vCPUs (Intel Xeon).", "rev-vdW-DF2 single point on a slab in our DFT code, with a search for lower electronic states, 3 runs (84 to 104 atoms): 25 to 516 s each on 16 vCPUs (AMD EPYC, Intel Xeon).", "r²SCAN+rVV10 single point on a slab in our DFT code, with a search for lower electronic states, 2 runs (84 to 104 atoms): 214 to 253 s each on 16 vCPUs (Intel Xeon).", "optB88-vdW single point on a slab in our DFT code, with a search for lower electronic states, 2 runs (84 to 104 atoms): 37 to 83 s each on 16 vCPUs (AMD EPYC, Intel Xeon).", "RPBE single point on a slab in our DFT code, with a search for lower electronic states, 2 runs (84 to 104 atoms): 32 to 58 s each on 16 vCPUs (AMD EPYC, Intel Xeon).", "searches for saddles and their ends with a learned potential, and not DFT (104 atoms): 21 s on one shared H100.", "rev-vdW-DF2 force constants of an adsorbate by finite differences in our DFT code, 4 runs (104 atoms): 414 to 695 s each on 16 vCPUs (AMD EPYC, Intel Xeon)."]}